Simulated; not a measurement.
{"formula": "CrGe2F6", "space_group": "C2/c", "property": "phonon spectrum", "method": {"name": "harmonic phonons by finite displacements in r²SCAN+U+rVV10", "program": "Our DFT code for the forces and phonopy 4.13 for the interpolation, with our own scripts for the force constants and sums", "known_error": "In our tests of r²SCAN, 11 of 136 crystals with a measured structure had an imaginary mode, and in 7 crystals whose lowest mode was at 20i to 73i cm⁻¹, VASP's lay within 9 cm⁻¹ of it."}, "notes": ["The force constants are from frozen waves at 6 distinct wavevectors, on a superlattice that is at least 10 Å across.", "The LO–TO splitting is from Born charges and ε∞ found by perturbation theory in our DFT code with PBEsol+U, on the crystal as relaxed in PBEsol+U, with a U of 2.8 eV on Cr, so the longitudinal modes and the highest frequency are less sure than the rest.", "The optical frequencies at Γ are without the shift of the longitudinal modes.", "The zone's boundary is listed only where a wave doubles the cell.", "The dispersion's lines are in the reciprocal axes of the conventional cell, and run from Γ up to the wave that doubles the primitive cell. A point with * is interpolated, which is least sure for the lowest branches, and can make a real mode imaginary. At ζ = 0 the longitudinal modes have their shift for that direction.", "A negative frequency is an imaginary one.", "Wavevectors q are in the reciprocal axes of the conventional cell. After ≡ comes the shortest equivalent one.", "The remaining notes are on the crystal's structure and ground state.", "In our tests on five chlorides and bromides, the gap in r²SCAN with a U was up to 1.5 eV too narrow. We have tested no fluoride, whose gap may be several eV too narrow.", "r²SCAN+U+rVV10 can choose the wrong magnetic order, or give one to a crystal that really has none."], "caution": "Some of these results are doubtful; see the notes after them.", "values": {"has_imaginary_modes": true, "most_imaginary_frequency_cm-1": -158, "most_imaginary_at": "Γ", "highest_frequency_cm-1": 586, "optical_frequencies_at_gamma_cm-1": [-158, -100, 66, 68, 68, 76, 79, 96, 102, 102, 112, 115, 115, 126, 129, 130, 135, 145, 164, 172, 176, 189, 196, 205, 212, 223, 232, 234, 244, 247, 262, 262, 263, 285, 286, 289, 309, 317, 335, 403, 416, 424, 430, 436, 440, 441, 464, 501, 505, 518, 528], "highest_longitudinal_frequency_at_gamma_cm-1": 586, "frequencies_at_zone_boundary_cm-1": {"q = (1, 0, 0) ≡ (0, 1, 0)": [-131, -112, 28, 35, 48, 49, 75, 81, 90, 91, 94, 104, 106, 110, 116, 117, 120, 130, 142, 144, 147, 150, 157, 175, 184, 205, 208, 212, 220, 220, 233, 237, 249, 252, 275, 279, 287, 290, 292, 315, 333, 334, 404, 414, 428, 435, 443, 451, 451, 463, 504, 507, 527, 554], "q = (0, 0, 1/2)": [-123, -123, 42, 42, 56, 56, 67, 67, 76, 76, 90, 90, 112, 112, 113, 113, 122, 122, 145, 145, 150, 150, 159, 159, 189, 189, 208, 208, 220, 220, 234, 234, 251, 251, 267, 267, 290, 290, 300, 300, 335, 335, 401, 401, 425, 425, 456, 456, 468, 468, 510, 510, 554, 554], "q = (1, 0, 1/2)": [-113, -113, 46, 46, 59, 59, 78, 78, 86, 86, 90, 90, 106, 106, 116, 116, 126, 126, 137, 137, 157, 157, 159, 159, 182, 182, 192, 192, 221, 221, 238, 238, 258, 258, 272, 272, 294, 294, 297, 297, 336, 336, 404, 404, 422, 422, 442, 442, 467, 467, 512, 512, 556, 556], "q = (1/2, 1/2, 0)": [-109, -54, 37, 40, 48, 54, 70, 76, 78, 89, 91, 100, 102, 105, 107, 120, 130, 135, 141, 141, 145, 152, 153, 169, 177, 198, 209, 211, 227, 227, 233, 246, 255, 258, 267, 276, 289, 295, 302, 319, 330, 333, 404, 410, 416, 430, 442, 449, 464, 476, 504, 516, 526, 542], "q = (1/2, 1/2, 1/2)": [-100, -70, 25, 37, 58, 59, 64, 77, 79, 90, 96, 102, 103, 115, 115, 126, 126, 131, 136, 146, 147, 154, 160, 160, 175, 182, 183, 196, 213, 217, 235, 239, 247, 254, 270, 278, 279, 288, 303, 306, 326, 341, 395, 413, 426, 439, 441, 442, 460, 467, 498, 527, 555, 555]}, "dispersion_cm-1": {"(ζ, 0, 0)": {"ζ = 0": [-131, -100, 0, 0, 0, 66, 68, 76, 79, 83, 96, 102, 102, 115, 115, 116, 126, 130, 135, 139, 145, 164, 176, 187, 196, 200, 213, 223, 232, 234, 244, 247, 261, 262, 262, 274, 285, 286, 309, 317, 328, 335, 403, 424, 424, 430, 436, 440, 464, 501, 501, 505, 518, 528], "ζ = 1/2*": [-112, -50, 24, 32, 52, 61, 61, 74, 83, 87, 96, 97, 101, 109, 120, 120, 127, 129, 140, 141, 148, 152, 154, 164, 176, 203, 203, 215, 217, 232, 237, 244, 252, 260, 265, 285, 292, 298, 301, 322, 328, 334, 406, 410, 422, 427, 437, 452, 460, 491, 502, 506, 521, 543], "ζ = 1": [-131, -112, 28, 35, 48, 49, 75, 81, 90, 91, 94, 104, 106, 110, 116, 117, 120, 130, 142, 144, 147, 150, 157, 175, 184, 205, 208, 212, 220, 220, 233, 237, 249, 252, 275, 279, 287, 290, 292, 315, 333, 334, 404, 414, 428, 435, 443, 451, 451, 463, 504, 507, 527, 554]}, "(0, ζ, 0)": {"ζ = 0": [-158, -100, 0, 0, 0, 66, 68, 76, 79, 79, 96, 102, 102, 112, 115, 116, 126, 129, 130, 135, 152, 164, 172, 176, 189, 196, 205, 216, 223, 232, 244, 247, 248, 262, 263, 285, 286, 289, 292, 309, 320, 335, 403, 416, 424, 433, 440, 441, 464, 474, 505, 518, 528, 555], "ζ = 1/2*": [-147, -100, 14, 31, 38, 48, 67, 73, 78, 92, 98, 99, 104, 107, 116, 118, 125, 137, 139, 140, 141, 159, 168, 174, 189, 199, 206, 216, 226, 227, 241, 241, 247, 249, 272, 272, 282, 295, 302, 318, 320, 334, 403, 414, 426, 438, 438, 442, 462, 468, 504, 512, 528, 555], "ζ = 1": [-131, -112, 28, 35, 48, 49, 75, 81, 90, 91, 94, 104, 106, 110, 116, 117, 120, 130, 142, 144, 147, 150, 157, 175, 184, 205, 208, 212, 220, 220, 233, 237, 249, 252, 275, 279, 287, 290, 292, 315, 333, 334, 404, 414, 428, 435, 443, 451, 451, 463, 504, 507, 527, 554]}, "(0, 0, ζ)": {"ζ = 0": [-150, -100, 0, 0, 0, 66, 68, 69, 76, 79, 96, 102, 102, 113, 115, 115, 126, 129, 130, 135, 145, 164, 176, 180, 189, 196, 205, 213, 223, 232, 234, 244, 247, 262, 262, 263, 285, 286, 294, 309, 317, 335, 403, 424, 430, 436, 440, 441, 460, 464, 501, 505, 518, 586], "ζ = 1/4*": [-142, -106, 27, 35, 37, 62, 68, 71, 73, 78, 91, 94, 102, 107, 118, 122, 123, 125, 133, 136, 151, 156, 170, 171, 190, 200, 203, 210, 219, 226, 235, 237, 250, 260, 265, 267, 282, 287, 296, 307, 328, 335, 401, 410, 422, 437, 448, 455, 456, 473, 504, 505, 531, 576], "ζ = 1/2": [-123, -123, 42, 42, 56, 56, 67, 67, 76, 76, 90, 90, 112, 112, 113, 113, 122, 122, 145, 145, 150, 150, 159, 159, 189, 189, 208, 208, 220, 220, 234, 234, 251, 251, 267, 267, 290, 290, 300, 300, 335, 335, 401, 401, 425, 425, 456, 456, 468, 468, 510, 510, 554, 554]}}, "density_of_states": {"bin_width_cm-1": 40, "percent_of_modes": [3, 9, 13, 12, 8, 9, 9, 7, 4, 1, 7, 6, 3, 4, 1], "percent_imaginary": 3.7}, "mean_frequency_cm-1": null, "zero_point_energy_meV_per_atom": null, "vibrational_entropy_J_per_K_mol_atoms": null, "isochoric_heat_capacity_J_per_K_mol_atoms": null}, "structure": {"cell": {"a": 9.329, "b": 10.723, "c": 5.35, "beta": 108.26}, "sites": [["Cr", "4e", 0, 0.0852, 0.25], ["Ge", "8f", 0.1483, 0.3738, 0.1315], ["F", "8f", 0.1173, 0.3457, 0.4515], ["F", "8f", 0.1267, 0.0712, 0.6209], ["F", "8f", 0.1467, 0.1998, 0.1011]], "relaxed_in": "r²SCAN+U+rVV10 (U = 1 eV on Cr)", "starting_structure": "a calculated one from the Alexandria database"}, "ground_state": {"method": "r²SCAN+U+rVV10", "program": "our DFT code", "energy_above_hull_meV_per_atom": 176, "magnetic_order": "antiferromagnetic"}, "notes_on_the_results": {"notes": ["There are imaginary modes at 6 of the 6 wavevectors that were calculated. The lowest calculated mode is 158i cm⁻¹ at Γ. It has 91% of its kinetic energy on F. F moves furthest. So the crystal would distort at 0 K, unless zero-point motion prevents it. Heat can make such a structure stable, which harmonic phonons can't show.", "The sums over the modes don't count as values, since they need every mode to be real. With every imaginary mode, which is 3.7% of all, taken as a real one of the same size, the sums over the zone give a mean frequency of 235 cm⁻¹, a zero-point energy of 43.7 meV per atom, and at 298 K an entropy of 29.3 and a heat capacity of 21.8 J/(K·mol of atoms). The lowest gap in the spectrum runs from 347 to 395 cm⁻¹.", "The forces are those of its calculated antiferromagnetic order at 0 K.", "The remaining notes are on the crystal's structure and ground state.", "The crystal's relaxation moved far from the starting structure.", "Another structure of this formula, one from Alexandria in space group P-1, lies 45 meV per atom below the crystal."]}, "run_times": {"this_property": ["Our DFT code, r²SCAN+U+rVV10 single point, 125 runs (spin-polarised): from 29 s (18 atoms, 96 k-points) to 2.5 min (36 atoms, 48 k-points) on 16 vCPUs, summing to 2.8 h.", "Our DFT code, PBEsol+U single point, 4 runs (18 atoms, spin-polarised): from 13 s to 35 s (both of those: 45 k-points) on 4 vCPUs, summing to 92 s.", "Our DFT code, PBEsol+U search for the lowest filling of the orbitals, 2 runs (18 atoms, 12 k-points, spin-polarised, light settings): 15 to 19 s each on 4 vCPUs (Intel Xeon).", "Our DFT code, PBEsol+U relaxation, 3 runs (18 atoms, spin-polarised): from 37 s (36 k-points, 8 steps) to 48 s (168 k-points, 2 steps) on 16 vCPUs (Intel Xeon), summing to 2.2 min.", "Our DFT code, PBEsol+U single point with band energies, 3 runs (18 atoms, 168 k-points, spin-polarised): from 32 s (bands at 26 k-points) to 70 s (bands at 93 k-points) on 16 vCPUs (Intel Xeon), summing to 2.3 min.", "Our DFT code, PBEsol+U DFPT permittivity and Born charges with their ground state (18 atoms, 75 k-points, further k-points of its own for the field's response, spin-polarised): 46 s on 16 vCPUs (Intel Xeon).", "phonopy, phonon spectrum and thermal properties from given force constants (18 atoms): 6 s on 4 vCPUs (AMD EPYC).", "phonopy, phonon density of states from given force constants (18 atoms): 2 s on 4 vCPUs (AMD EPYC).", "phonopy, phonon dispersion from given force constants (18 atoms): 2 s on 4 vCPUs (AMD EPYC).", "Together these used 47 vCPU-hours."]}}